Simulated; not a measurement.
{"formula": "CoF3", "space_group": "P4/mbm", "property": "effective masses", "method": {"name": "r²SCAN+U without spin–orbit coupling or phonons, as the bare bands' conductivity masses, averaged over each edge's carriers at 300 K", "program": "The DFT code and BoltzTraP2 26.3.1"}, "notes": ["A carrier's mass is the harmonic mean over directions.", "The distance to the next band is the least at one k-point, among the states within 0.1 eV of the edge.", "The moments are held in their order, which a real crystal may have lost at 300 K. Another order, even of nearly the same energy, can halve or double a heavy mass.", "Values are capped at 50 mₑ. A heavier mass is only rough, and the interpolation's noise can make it far too light.", "These masses can depend strongly on the U, and with the same U two codes differed by a quarter in one of our tests. Real carriers in such a crystal may hop as small polarons, which are left out.", "The remaining notes are on the crystal's structure and ground state.", "In our tests on five chlorides and bromides, the gap in r²SCAN with a U was up to 1.5 eV too narrow. We have tested no fluoride, whose gap may be several eV too narrow.", "r²SCAN+U can choose the wrong magnetic order, or give one to a crystal that really has none."], "caution": "Some of these results are doubtful; see the notes after them.", "structure": {"cell": {"a": 5.371, "c": 3.83}, "sites": [["Co", "2c", 0, 0.5, 0.5], ["F", "2d", 0, 0.5, 0], ["F", "4h", 0.2424, 0.7424, 0.5]], "relaxed_in": "r²SCAN+U (U = 2.3 eV on Co)", "starting_structure": "a calculated one from the Materials Project"}, "values": {"electron_mass_mₑ": 30, "electron_masses_by_direction_mₑ": {"in the ab plane": 20, "along c": "over 50"}, "electron_density_of_states_mass_mₑ": 34, "effective_density_of_conduction_states_at_300_K_per_cm3": 5e+21, "distance_to_the_next_conduction_band_of_its_spin_eV": 0.0, "hole_mass_mₑ": 8.2, "hole_masses_by_direction_mₑ": {"in the ab plane": "over 50", "along c": 2.8}, "hole_density_of_states_mass_mₑ": 32, "effective_density_of_valence_states_at_300_K_per_cm3": 4.6e+21, "distance_to_the_next_valence_band_of_its_spin_eV": 0.0}, "ground_state": {"method": "r²SCAN+U", "program": "dft", "energy_above_hull_meV_per_atom": 18, "magnetic_order": "antiferromagnetic"}, "notes_on_the_results": {"notes": ["Electrons: 20.1 mₑ in the ab plane and over 3300 along c, with a harmonic mean of 30.0. Their density-of-states mass, with all bands and valleys, is 34.3 mₑ. Two bands of one spin meet at the edge, to within 5 meV.", "Holes: 720 mₑ in the ab plane and 2.75 along c, with a harmonic mean of 8.19. Their density-of-states mass, with all bands and valleys, is 32.2 mₑ. Two bands of one spin meet at the edge, to within 5 meV.", "The magnetic cell is twice as large as the crystal's primitive cell. That folds the bands, so the next band can be the same one, brought from another wavevector.", "The remaining notes are on the crystal's structure and ground state.", "The crystal lies 18 meV per atom above another structure of this formula, in space group C2/c."], "on_the_method": {"known_error": "We have no test on magnets or on bands as narrow as its electrons' and holes', whose masses depend strongly on the functional and the U, and whose real carriers often hop as small polarons."}}, "run_times": {"this_property": ["r²SCAN+U single point with band energies, 6 runs (16 atoms, 245 k-points, spin-polarised): from 10 s (bands at 2 k-points) to 50 s (bands at 320 k-points) on 16 vCPUs (AMD EPYC), summing to 2.6 min.", "BoltzTraP2, band interpolation and Boltzmann transport (16 atoms, 16 bands, 233 irreducible k-points): 8 s on 4 vCPUs (AMD EPYC).", "Together these used 42 vCPU-minutes."]}}